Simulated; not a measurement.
{"formula": "Mg2SiO4", "space_group": "Cmc2_1", "property": "vacancy", "of": {"defect": "Mg vacancy", "site": ["Mg", "4a", 0, 0.3613, 0.169], "charge": 0}, "method": {"name": "r²SCAN supercell, relaxed in a fixed cell", "program": "dft", "known_error": "In 25 pure metals the vacancy's energy was 0.3 eV from the measured one on average and up to 1.1 eV off, and five vacancies other than O's in compounds with a gap were 0.2 to 1.1 eV too low; no alloy or metallic compound was checked, and of magnetic compounds only two oxides, whose O vacancies were 0.3 and 0.9 eV too high."}, "notes": ["It is in a supercell of 112 atoms that repeats every 10.9 Å.", "In the compound the chemical potential of Mg is at most its element's, and wherever it is lower, the vacancy costs less by as much.", "Only the neutral defect was calculated, though in a crystal with a gap a charged one may cost less.", "An element's sites are numbered in the order in which the structure lists them.", "The remaining notes are on the crystal's structure and ground state.", "The gap in r²SCAN is typically 20 to 30% too narrow, by our tests."], "caution": "Some of these results are doubtful; see the notes after them.", "structure": {"cell": {"a": 2.765, "b": 9.376, "c": 9.366}, "sites": [["Mg", "4a", 0, 0.1091, 0], ["Mg", "4a", 0, 0.3613, 0.169], ["Si", "4a", 0, 0.373, 0.8143], ["O", "4a", 0, 0.0061, 0.253], ["O", "4a", 0, 0.2477, 0.361], ["O", "4a", 0, 0.2946, 0.642], ["O", "4a", 0, 0.4548, 0.9776]], "relaxed_in": "r²SCAN", "starting_structure": "a calculated one from the Materials Project"}, "values": {"formation_energy_with_its_atom_put_in_its_element_eV": 8.07, "the_same_with_no_atom_moved_eV": 9.05, "element_as": "hcp Mg (space group P6_3/mmc)", "change_of_net_moment_muB": 2.0}, "ground_state": {"method": "r²SCAN", "program": "dft", "energy_above_hull_meV_per_atom": 208, "magnetic_order": "none"}, "notes_on_the_results": {"notes": ["Those differ slightly, which adds to the error of any difference between the runs, and can by itself fail a check.", "Of the sites that DFT relaxed, the cheapest is Mg2.", "Relaxing moves the nearest atoms: 6 O by 0.06 to 0.19 Å outwards.", "The crystal's gap in r²SCAN is 5.75 eV, and the vacancy leaves 2.0 empty states in it, about 0.3 eV above the valence band.", "Many real oxides, nitrides and halides trap a hole on one or two anions beside a cation's vacancy, and a functional without exact exchange tends to spread it. So such a vacancy's empty levels may lie much deeper in the gap, and nothing here shows that it is a shallow acceptor.", "A learned potential (PET-OMat) gave DFT its first guesses. It also pushed the atoms around this vacancy to look for other minima, and the lowest that it reached in that way led DFT to a higher form. Eight further starting structures for DFT had a new bond between two of the vacancy's anions. One of those gave the lowest form, though those anions moved apart again. Also relaxed: Mg2 from its first guess, 0.03 eV higher (its largest move is O's 0.18 Å); Mg1 from its first guess, 0.05 eV higher (its largest move is Mg's 0.23 Å); Mg2 from a pushed guess, 0.19 eV higher (its largest move is Mg's 1.52 Å and its shortest new contact is Mg–O at 1.97 Å); Mg1 from a starting structure with bonded anions, 1.50 eV higher.", "The remaining notes are on the crystal's structure and ground state.", "The crystal lies 208 meV per atom above another structure of this formula, a measured one (COD 9014297) in space group Pnma."]}, "run_times": {"this_property": ["The learned potential PET-OMat, relaxations of a supercell with a vacancy (111 atoms, 2 defect positions): 2.4 min on 16 vCPUs (AMD EPYC).", "r²SCAN relaxation in a fixed cell, 22 runs (9 k-points): from 38 s (112 atoms, 5 steps) to 3.2 min (111 atoms, spin-polarised, 13 steps) on 16 vCPUs, summing to 32 min.", "r²SCAN single point, 36 runs (111 atoms, spin-polarised): from 30 s (9 k-points) to 88 s (16 k-points) on 16 vCPUs, summing to 34 min.", "r²SCAN single point, 2 runs (14 atoms): 13 s (72 k-points) and 16 s (128 k-points) on 4 vCPUs (AMD EPYC).", "r²SCAN single point, 6 runs (111 atoms, 9 k-points, spin-polarised): 2.1 to 7.2 min each on 16 vCPUs, summing to 19 min.", "Together these used 23 vCPU-hours.", "Its runs, timed or not, include those on the perfect crystal, but not any shared ones behind its element's energy."]}}